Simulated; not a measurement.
{"formula": "MnAl2Po4", "space_group": "I-42m", "property": "refractive index and optical absorption", "method": {"name": "r²SCAN+rVV10 by independent particles, moved to HSE06's gap, without excitons, local fields, phonons or spin–orbit coupling", "program": "dft", "known_error": "In our test on PbTe, whose gap spin–orbit coupling nearly closes, this method falsely made it a solar cell of 28% efficiency."}, "notes": ["Spin–orbit coupling, which is left out, may change the gap and this spectrum.", "The onsets share the error of HSE06's gap. In our tests on 44 magnetic insulators of 3d metals, HSE06 missed the measured gap, mostly an edge of absorption, by 0.7 eV on average, and was usually too wide.", "The remaining notes are on the crystal's structure and ground state.", "Nearly all the compounds of Po from which the hull is built are copies of like elements' compounds, so a missing competing phase is likelier than usual.", "The ground state's two gaps alone don't show whether spin–orbit coupling has inverted the bands.", "Without spin–orbit coupling, the gap in r²SCAN+rVV10 of a compound of Pb, Bi or Po can be far wider than the real one, as it is in PbTe and Bi₂Te₃.", "With spin–orbit coupling a gap in r²SCAN+rVV10 is usually too narrow, unless the bands are inverted, so it needn't be nearer the real one than the gap without.", "r²SCAN+rVV10 can choose the wrong magnetic order, or give one to a crystal that really has none."], "caution": "Some of these results are doubtful; see the notes after them.", "values": {"refractive_index_at_long_wavelengths": 3.03, "electronic_permittivity": 9.18, "refractive_index_at_589_nm": 3.43, "refractive_index_at_589_nm_by_polarisation": {"across c": 3.32, "along c": 3.65}, "birefringence_at_long_wavelengths": 0.011, "birefringence_at_589_nm": 0.337, "abbe_number": null, "onset_of_direct_absorption_at_1_per_μm_eV": 1.22, "onset_above_band_gap_eV": 0.09, "onset_of_direct_absorption_at_10_per_μm_eV": 2.26, "direct_absorption_at_589_nm_per_μm": 7.8, "efficiency_of_an_ideal_solar_cell_0.5_μm_thick_by_direct_absorption_percent": 29.7}, "structure": {"cell": {"a": 6.13, "c": 12.653}, "sites": [["Mn", "2a", 0, 0, 0], ["Al", "4d", 0, 0.5, 0.25], ["Po", "8i", 0.2248, 0.2248, 0.3821]], "relaxed_in": "r²SCAN+rVV10", "starting_structure": "a guess, made by putting other elements into another crystal's structure, with its cell estimated from like compounds, by learned potentials and a fit to DFT's volumes"}, "ground_state": {"method": "r²SCAN+rVV10", "program": "dft", "energy_above_hull_meV_per_atom": 10, "magnetic_order": "antiferromagnetic"}, "notes_on_the_results": {"notes": ["Spin–orbit coupling takes much of r²SCAN+rVV10's gap, so this spectrum, which lacks it, may be far from the real one.", "Every transition is moved up by 0.26 eV, which makes the least direct gap 1.13 eV, as in HSE06. That is also its band gap.", "The transition across r²SCAN+rVV10's least direct gap is allowed: its Kane energy 2|p|²/m is 4.00 eV, as a mean over polarisations (6.0 across c and 0.00 along c). That is summed over the 2 transitions within about 0.03 eV of the lowest.", "Some polarisation reaches 1 per μm at 1.17 eV, and at 1.43 eV all of them do, a spread of 0.26 eV. By axis, it is first reached at 1.17 eV across c and 1.43 eV along c.", "Up to 8 eV, the mean ε₂, smoothed by 0.1 eV, has a peak of 13 at 4.5 eV.", "Light of 589 nm lies above the direct gap, so the index there is the real part of a complex one, which we haven't tested and which can change fast with the wavelength. The mean index rises by 0.1360 from 656 to 486 nm, for an Abbe number of 17.9, which doesn't count, since the crystal absorbs at or near those wavelengths.", "Sunlight (AM1.5G) offers 43.4 mA/cm² above the band gap of 1.13 eV, of which a film 500 nm thick on a mirror, with no reflection at its front, absorbs 38.7. With only the radiative loss of a perfect absorber with that gap, a film's efficiency would be 29.7%.", "In a magnet one shift for all transitions is crude, and those within an ion's own shell, which colour many such crystals, are missing. With Po, spin–orbit coupling could lower the edge by anything from almost nothing to about 1.2 eV, and no value from this spectrum is corrected for that. If p, d or f levels of Po form a band edge, spin–orbit coupling mixes them, which can shrink the spread between polarisations.", "The remaining notes are on the crystal's structure and ground state.", "The crystal lies 10 meV per atom above another structure of this formula, one built by analogy with a form of MnIn₂Te₄, in space group I-4."]}, "run_times": {"this_property": ["HSE06 single point with band energies (14 atoms, 16 k-points, bands at 5 k-points, spin-polarised): 5.0 min on 16 vCPUs (Intel Xeon).", "HSE06 single point (14 atoms, 16 k-points, spin-polarised): 87 s on 16 vCPUs (Intel Xeon).", "r²SCAN+rVV10 single point with independent-particle optics, 2 runs (14 atoms, 72 k-points, spin-polarised): 65 s (1 k-point for the optics, 34 empty bands) and 12 min (92 empty bands, k·p interpolation between the k-points) on 16 vCPUs (Intel Xeon).", "Together these used 5.1 vCPU-hours."]}}